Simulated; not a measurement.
{"formula": "Y2ZnTiO6", "space_group": "R3", "property": "lattice thermal conductivity", "of": {"temperature_K": 600}, "method": {"name": "the phonons' Boltzmann equation with three-phonon, four-phonon and isotope scattering, and wave-like tunnelling between branches, on forces from r²SCAN", "program": "The DFT code, phono3py 4.13 and FourPhonon 1.3, with our own scripts for the force constants", "known_error": "In our test of r²SCAN near 300 K on 7 crystals with such strongly damped phonons, it was typically a factor of 1.4 from the measured value, and mostly too low."}, "notes": ["The crystal is taken as perfectly ordered, and any mixing of its elements on one kind of site, as in a solid solution, would usually lower the conductivity, and greatly if their masses differ widely.", "The conductivity is a mean over directions, for the perfect lattice as it is at 0 K, whether or not that survives to this temperature.", "The force constants were fitted to the forces in 142 randomly displaced supercells, with Born charges found by perturbation theory with r²SCAN.", "The strongest bonds set the cubic forces' share, which says little of a loosely held atom.", "The carriers' medians are weighted by the heat that each mode carries, and that of the free path needn't be the product of the other two. These medians follow whichever modes still carry the heat, so more scattering can raise them.", "Branches are counted from the lowest at each wavevector.", "The phonons' mesh has 1,089 wavevectors, and a listed mode's share of the heat is that of all its equivalent wavevectors together. The modes nearest Γ also stand for the longer waves that the mesh misses, so their shares, and those of the lowest frequencies, depend on the mesh.", "Tunnelling between branches is in the conductivity, and is left out of the shares of the heat and of the medians.", "An element's sites are numbered in the order in which the structure lists them.", "Wavevectors q are in the reciprocal axes of the conventional cell.", "The remaining notes are on the crystal's structure and ground state.", "In a wide-gap oxide of Ti, V, Nb, Ta, Mo or W, the gap in r²SCAN is typically 0 to 15% below the measured edge of absorption, by our tests."], "caution": "Some of these results are doubtful; see the notes after them.", "structure": {"cell": {"a": 5.457, "c": 13.905}, "sites": [["Y", "3a", 0, 0, 0], ["Y", "3a", 0, 0, 0.5003], ["Zn", "3a", 0, 0, 0.2301], ["Ti", "3a", 0, 0, 0.7218], ["O", "9b", 0.0012, 0.3974, 0.4528], ["O", "9b", 0.0718, 0.7078, 0.2906]], "relaxed_in": "r²SCAN", "starting_structure": "a calculated one from the Alexandria database"}, "values": {"conductivity_W_per_m_K": 2.8, "conductivity_by_axis_W_per_m_K": {"a": 2.9, "b": 2.9, "c": 2.5}, "isotopically_pure_conductivity_W_per_m_K": 2.8, "conductivity_in_100_nm_grains_W_per_m_K": 2.3, "conductivity_by_axis_within_one_100_nm_grain_W_per_m_K": {"a": 2.5, "b": 2.5, "c": 2.1}, "frequency_below_which_heat_is_carried_in_100_nm_grains_cm-1": {"50%": 71, "90%": 187}, "percent_of_heat_by_the_lowest_three_branches_in_100_nm_grains": 77, "lattice_thermal_diffusivity_mm2_per_s": 0.86, "isochoric_heat_capacity_MJ_per_m3_K": 3.24, "heat_carriers": {"median_free_path_nm": 17, "median_speed_km_per_s": 3.2, "median_lifetime_ps": 4.4, "percent_of_heat_capacity_that_carries_half_the_heat": 0.49}, "frequency_below_which_heat_is_carried_cm-1": {"50%": 62, "90%": 161}, "percent_of_heat_by_frequency_cm-1": {"0 to 50": 40, "50 to 100": 37, "100 to 150": 11, "150 to 200": 4, "200 to 250": 1, "250 to 300": 1, "over 300": 5}, "percent_of_heat_by_branch": {"1": 21, "2": 35, "3": 25, "4": 2, "5": 3, "6": 3, "7 to 30": 10}, "modes_that_carry_the_most_heat": [{"branch": 3, "at": "q = (1/11, 0, 0)", "equivalent_wavevectors": 6, "frequency_cm-1": 46, "speed_km_per_s": 7.0, "lifetime_ps": 9.0, "percent_of_heat": 6.5}, {"branch": 2, "at": "q = (1/11, 0, 0)", "equivalent_wavevectors": 6, "frequency_cm-1": 23, "speed_km_per_s": 3.5, "lifetime_ps": 26, "percent_of_heat": 4.7}, {"branch": 1, "at": "q = (1/11, 0, 0)", "equivalent_wavevectors": 6, "frequency_cm-1": 20, "speed_km_per_s": 3.3, "lifetime_ps": 24, "percent_of_heat": 3.9}, {"branch": 3, "at": "q = (0, 0, 1/3)", "equivalent_wavevectors": 2, "frequency_cm-1": 47, "speed_km_per_s": 5.6, "lifetime_ps": 14, "percent_of_heat": 3.3}, {"branch": 2, "at": "q = (0, 1/11, 1/3)", "equivalent_wavevectors": 6, "frequency_cm-1": 37, "speed_km_per_s": 3.6, "lifetime_ps": 16, "percent_of_heat": 3.2}, {"branch": 3, "at": "q = (1/11, 0, 1/3)", "equivalent_wavevectors": 6, "frequency_cm-1": 65, "speed_km_per_s": 6.2, "lifetime_ps": 5.0, "percent_of_heat": 3.0}, {"branch": 2, "at": "q = (1/11, 0, 1/3)", "equivalent_wavevectors": 6, "frequency_cm-1": 36, "speed_km_per_s": 3.4, "lifetime_ps": 16, "percent_of_heat": 2.9}, {"branch": 2, "at": "q = (1/11, 1/11, 0)", "equivalent_wavevectors": 6, "frequency_cm-1": 41, "speed_km_per_s": 3.5, "lifetime_ps": 17, "percent_of_heat": 2.5}], "heat_capacity_weighted_anharmonic_linewidth_percent_of_frequency": 6.3, "cubic_forces_at_classical_thermal_displacements_percent_of_harmonic": 22, "four_phonon_percent_of_heat_carrying_phonons_scattering": 14, "tunnelling_percent_of_conductivity": 27}, "ground_state": {"method": "r²SCAN", "program": "dft", "energy_above_hull_meV_per_atom": 67, "magnetic_order": "none"}, "notes_on_the_results": {"notes": ["The conductivity would be 12% higher without four-phonon scattering, and unchanged in the relaxation-time approximation.", "Our own correction for the longest sound waves, which phono3py's mesh samples poorly, gives 11% of the conductivity.", "The grains' walls are taken to scatter every phonon. The conductivity in grains includes 0.75 W/(m K) of tunnelling, which was calculated again with the walls' scattering added to the modes' widths. The values by axis within one grain include tunnelling.", "Tunnelling isn't calculated again for the mean values without four-phonon scattering and with one isotope of each element, but is held at 0.75 W/(m K).", "By the fitted force constants, the lowest optical mode at Γ is 143 cm⁻¹, moving the atoms mostly along c, with 59% of its kinetic energy on Zn, 27% on Y (22% on Y2) and 10% on O; and the lowest mode of the waves that double the cell, at q = (1/2, 0, 1/2), is 81 cm⁻¹, with 51% of its kinetic energy on Y (36% on Y2 and 15% on Y1), 28% on O (19% on O1) and 12% on Zn. A mode can be low because its atoms are heavy, so these shares needn't show which atom is held most loosely.", "At 600 K its phonons are strongly damped. Heat then also shifts their frequencies, which is left out, and can change the value by a third or more.", "A separate calculation of its harmonic spectrum, by frozen waves, found no imaginary mode at its own wavevectors."]}, "run_times": {"this_property": ["Drawing of randomly displaced supercells: 2 s on 4 vCPUs (AMD EPYC).", "r²SCAN single point, 144 runs: from 13 s (30 atoms, 12 k-points) to 51 s (50 atoms, 9 k-points) on 4 vCPUs (Intel Xeon), summing to 72 min.", "r²SCAN single point, 2 runs (50 atoms, 12 k-points): 17 to 20 s each on 16 vCPUs (Intel Xeon).", "r²SCAN DFPT permittivity and Born charges with their ground state (10 atoms, 98 k-points, further k-points of its own for the field's response): 10 s on 16 vCPUs (Intel Xeon).", "phono3py and FourPhonon, phonon Boltzmann transport with three-phonon scattering and randomly sampled four-phonon processes, after a fit of force constants to given forces (10 atoms, 1,089 three-phonon q-points): 5.0 min on 16 vCPUs (AMD EPYC).", "Together these used 6.3 vCPU-hours."]}}